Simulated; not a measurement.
{"material": "amorphous Si₀.₇Ti₀.₃O₂ on GaN", "family": "amorphous insulators on GaN and silicon carbide", "design": {"channel": "GaN", "host": "Si", "guest": "Ti", "share": 0.3, "nitrogen": 0}, "what": "one cell of amorphous Si₀.₇Ti₀.₃O₂", "formula": "Ti11O74Si26", "method": "Quenched from the melt with the learned potential PET-MAD, which also gave the vibrations, and relaxed with its cell in r²SCAN (our DFT code). The gap with vibrations is from one snapshot, so its difference from the gap at rest is noisy. A gap is at Γ. It passes over one filled level for every 20 anions, and up to as many empty ones that are spread over fewer than ten atoms. The optical permittivity is from r²SCAN in VASP.", "check_against_measurements": {"summary": "Barriers for holes were compared with 18 photoemission values from three groups, mostly of simple oxides on GaN. A change of insulator within one group's values was 0.63 eV off, against 1.03 eV for predicting no change, but among the metal oxides alone it was hardly better than predicting no change. Barriers for electrons failed the same check (1.6 eV off, no better than no change), and oxynitrides, the interface's own dipole and the other properties are unchecked.", "properties": {"barrier for holes": {"bar": "missed, with an error in a change of 0.63 eV, where 0.5 was allowed and predicting no change gives 1.03", "least_change_taken_as_resolved": "0.65 eV"}}, "failed": {"barrier for electrons": "an error in a change of 1.63 eV, against a bar of 0.50 and 1.60 for predicting no change"}}, "known_limit": "Against 12 measured cases on GaN and SiC, ten of this method's conduction edges were within about 0.8 eV, as often high as low. MgO's was about 3 eV too low, and that of an oxide of Al and Ti 1.5 eV too high. So a change in the barrier for electrons between insulators was no better than predicting none.", "caveats": ["By our own rule, a cell is partly crystallised if its cations' strongest Bragg peak is over half a perfect crystal's. Glassy ones have 0.15 to 0.4 of it, and some lie between.", "The hybrid's gaps of these glasses can miss those of real films by about 2 eV either way. Silica's is 9.9 eV against a measured 8.9 (Afanas'ev and Stesmans, 2000), and MgO's barriers on GaN are 2.3 eV for holes and 0.1 for electrons, against a measured 1.2 and 2.8 (Supardan and colleagues, 2019)."], "quench_ps": 14.4, "partly_crystallised": false, "density_g_cm3": 2.348, "optical_permittivity_zz": 2.491, "gap_ev": {"r2scan": 3.81, "hse06": 5.134, "dielectric_dependent_pbe0": 7.501, "dielectric_dependent_pbe0_with_vibrations": 7.442}, "cations": {"Si": {"anions_around": 4.0, "median_bond_angstrom": 1.623}, "Ti": {"anions_around": 5.0, "median_bond_angstrom": 1.847}}, "largest_force_left_ev_angstrom": 0.044, "structure_from_learned_potential": {"lattice_angstrom": [[12.032, 0.0, 0.0], [0.0, 12.032, 0.0], [0.0, 0.0, 12.032]], "sites_fractional": [["Ti", 0.8479, 0.8653, 0.787], ["O", 0.1807, 0.2732, 0.7186], ["O", 0.9471, 0.7826, 0.488], ["Si", 0.8803, 0.9646, 0.151], ["Si", 0.8256, 0.0513, 0.5917], ["Ti", 0.0168, 0.8969, 0.9296], ["O", 0.798, 0.6802, 0.2719], ["Si", 0.2819, 0.9194, 0.9647], ["Si", 0.5729, 0.5287, 0.4656], ["O", 0.3824, 0.4713, 0.2734], ["Si", 0.9264, 0.6756, 0.5626], ["O", 0.3305, 0.7936, 0.983], ["O", 0.6704, 0.5201, 0.5625], ["Si", 0.6745, 0.8336, 0.0963], ["Si", 0.31, 0.2971, 0.7549], ["Si", 0.3696, 0.5165, 0.6296], ["O", 0.5626, 0.0268, 0.7948], ["O", 0.4015, 0.8466, 0.1894], ["Si", 0.4767, 0.7183, 0.6928], ["O", 0.4512, 0.5188, 0.5241], ["O", 0.7593, 0.7346, 0.0588], ["O", 0.2448, 0.5565, 0.5985], ["O", 0.2652, 0.9794, 0.0857], ["Si", 0.8537, 0.2899, 0.7024], ["O", 0.8933, 0.5652, 0.4937], ["O", 0.6196, 0.8049, 0.2151], ["Si", 0.1175, 0.5377, 0.6329], ["O", 0.2878, 0.0095, 0.3025], ["O", 0.7092, 0.54, 0.1269], ["O", 0.3656, 0.3938, 0.6834], ["O", 0.7365, 0.863, 0.4239], ["O", 0.5202, 0.8792, 0.4356], ["O", 0.5912, 0.6457, 0.4049], ["O", 0.6275, 0.4482, 0.9441], ["Ti", 0.5278, 0.181, 0.1161], ["Ti", 0.3939, 0.1487, 0.3582], ["O", 0.0399, 0.2869, 0.2213], ["O", 0.4187, 0.6005, 0.7228], ["O", 0.2063, 0.2755, 0.0761], ["O", 0.8184, 0.6886, 0.646], ["Si", 0.764, 0.1458, 0.2366], ["O", 0.3207, 0.9679, 0.5102], ["O", 0.8664, 0.3657, 0.5907], ["O", 0.8283, 0.2375, 0.312], ["Ti", 0.4131, 0.731, 0.0914], ["Si", 0.7345, 0.4438, 0.8609], ["O", 0.1658, 0.92, 0.9003], ["O", 0.475, 0.7981, 0.7989], ["O", 0.6685, 0.2046, 0.1625], ["O", 0.3079, 0.6392, 0.1533], ["Si", 0.1151, 0.3555, 0.1351], ["O", 0.7066, 0.8422, 0.8344], ["O", 0.5476, 0.4088, 0.1442], ["Si", 0.3008, 0.508, 0.1731], ["O", 0.9118, 0.9802, 0.8647], ["O", 0.9075, 0.0423, 0.4837], ["Ti", 0.4689, 0.1086, 0.8758], ["O", 0.3123, 0.2237, 0.4357], ["O", 0.697, 0.0522, 0.5567], ["O", 0.8664, 0.3856, 0.1588], ["O", 0.5671, 0.85, 0.0153], ["O", 0.4476, 0.0667, 0.1855], ["O", 0.175, 0.4609, 0.1945], ["Si", 0.3141, 0.3243, 0.0091], ["O", 0.4162, 0.2402, 0.0058], ["O", 0.0417, 0.6484, 0.6297], ["O", 0.9417, 0.399, 0.3766], ["O", 0.7053, 0.054, 0.3126], ["O", 0.3019, 0.8085, 0.3983], ["Si", 0.9178, 0.3254, 0.2685], ["Si", 0.7988, 0.6386, 0.1449], ["Si", 0.2378, 0.9299, 0.4066], ["Ti", 0.571, 0.8905, 0.864], ["O", 0.9792, 0.9185, 0.0733], ["O", 0.8462, 0.1619, 0.6672], ["Si", 0.3528, 0.9704, 0.1868], ["Ti", 0.0991, 0.3536, 0.8175], ["O", 0.7242, 0.5476, 0.7763], ["Si", 0.9121, 0.4584, 0.0551], ["O", 0.4082, 0.7735, 0.5924], ["Si", 0.494, 0.3947, 0.2689], ["O", 0.8448, 0.45, 0.9398], ["O", 0.4615, 0.2642, 0.2605], ["O", 0.3783, 0.9918, 0.9041], ["Si", 0.3998, 0.8541, 0.4862], ["O", 0.9166, 0.5857, 0.0998], ["O", 0.5146, 0.6142, 0.0564], ["Si", 0.9385, 0.4391, 0.5028], ["O", 0.5669, 0.105, 0.9948], ["O", 0.3937, 0.1984, 0.7744], ["O", 0.5155, 0.1007, 0.4331], ["O", 0.1062, 0.9341, 0.4095], ["O", 0.5743, 0.4295, 0.3718], ["O", 0.1108, 0.4886, 0.7612], ["O", 0.7566, 0.9387, 0.1017], ["Ti", 0.6281, 0.0008, 0.4332], ["O", 0.9098, 0.9119, 0.2718], ["O", 0.8534, 0.937, 0.6571], ["O", 0.0642, 0.4449, 0.5516], ["Si", 0.5959, 0.5071, 0.0642], ["Ti", 0.9518, 0.915, 0.4147], ["Si", 0.7055, 0.6104, 0.6588], ["O", 0.3398, 0.4455, 0.0582], ["O", 0.0382, 0.4042, 0.0279], ["O", 0.2671, 0.3455, 0.8817], ["O", 0.965, 0.3056, 0.7808], ["O", 0.9592, 0.7812, 0.8515], ["O", 0.7515, 0.334, 0.7815], ["O", 0.6054, 0.6987, 0.6603], ["O", 0.8689, 0.0984, 0.163], ["Ti", 0.681, 0.7548, 0.3446]]}, "structure_after_r2scan": {"lattice_angstrom": [[11.798, 0.073, 0.132], [0.073, 12.223, -0.122], [0.132, -0.122, 11.972]], "sites_fractional": [["Ti", 0.8446, 0.8752, 0.7817], ["O", 0.184, 0.2812, 0.719], ["O", 0.946, 0.7732, 0.4822], ["Si", 0.881, 0.9585, 0.1484], ["Si", 0.8192, 0.0537, 0.5857], ["Ti", 0.019, 0.9026, 0.9188], ["O", 0.8081, 0.6802, 0.2675], ["Si", 0.2826, 0.9207, 0.9677], ["Si", 0.5769, 0.531, 0.4677], ["O", 0.3772, 0.4734, 0.2755], ["Si", 0.9271, 0.6709, 0.5592], ["O", 0.3258, 0.795, 0.9863], ["O", 0.673, 0.5187, 0.5649], ["Si", 0.6745, 0.8293, 0.0983], ["Si", 0.3152, 0.301, 0.7544], ["Si", 0.3725, 0.5182, 0.638], ["O", 0.5641, 0.0272, 0.7912], ["O", 0.4, 0.8503, 0.192], ["Si", 0.4723, 0.7192, 0.6997], ["O", 0.4533, 0.5275, 0.5295], ["O", 0.7641, 0.7333, 0.0564], ["O", 0.2449, 0.5519, 0.6079], ["O", 0.2583, 0.979, 0.0905], ["Si", 0.852, 0.2886, 0.6986], ["O", 0.8956, 0.5595, 0.492], ["O", 0.6235, 0.8021, 0.2209], ["Si", 0.1143, 0.5343, 0.6383], ["O", 0.2834, 0.0079, 0.3117], ["O", 0.7152, 0.5424, 0.1229], ["O", 0.3771, 0.3958, 0.6871], ["O", 0.7458, 0.8667, 0.4212], ["O", 0.52, 0.8791, 0.4459], ["O", 0.6018, 0.6452, 0.4089], ["O", 0.6248, 0.4517, 0.9439], ["Ti", 0.5286, 0.1749, 0.1135], ["Ti", 0.3871, 0.1558, 0.3545], ["O", 0.0438, 0.2824, 0.2133], ["O", 0.4142, 0.6043, 0.7332], ["O", 0.2201, 0.2769, 0.0764], ["O", 0.8166, 0.6881, 0.6437], ["Si", 0.7651, 0.143, 0.2349], ["O", 0.3101, 0.9609, 0.5224], ["O", 0.8657, 0.3627, 0.588], ["O", 0.8278, 0.238, 0.3059], ["Ti", 0.409, 0.7329, 0.0942], ["Si", 0.7345, 0.4436, 0.8595], ["O", 0.1714, 0.928, 0.8942], ["O", 0.4716, 0.804, 0.8036], ["O", 0.6707, 0.2005, 0.1573], ["O", 0.3038, 0.6413, 0.1568], ["Si", 0.1196, 0.3536, 0.1299], ["O", 0.7038, 0.8496, 0.8386], ["O", 0.5516, 0.4166, 0.1483], ["Si", 0.2989, 0.5117, 0.1734], ["O", 0.9104, 0.9869, 0.8599], ["O", 0.8995, 0.041, 0.4739], ["Ti", 0.47, 0.1094, 0.8726], ["O", 0.3007, 0.2265, 0.4361], ["O", 0.6868, 0.055, 0.5563], ["O", 0.871, 0.3883, 0.1584], ["O", 0.5638, 0.8444, 0.0212], ["O", 0.4378, 0.0708, 0.1863], ["O", 0.1708, 0.4624, 0.1889], ["Si", 0.3251, 0.3305, 0.0065], ["O", 0.4311, 0.2471, 0.0008], ["O", 0.0406, 0.6454, 0.6299], ["O", 0.9473, 0.3923, 0.3757], ["O", 0.7022, 0.056, 0.3116], ["O", 0.3025, 0.8081, 0.4008], ["Si", 0.9203, 0.3235, 0.2651], ["Si", 0.8065, 0.6384, 0.139], ["Si", 0.2323, 0.9263, 0.414], ["Ti", 0.5641, 0.8965, 0.8722], ["O", 0.9799, 0.9122, 0.0644], ["O", 0.8424, 0.1625, 0.662], ["Si", 0.3466, 0.9714, 0.1915], ["Ti", 0.0948, 0.3558, 0.8211], ["O", 0.7304, 0.5468, 0.7774], ["Si", 0.9156, 0.4548, 0.0508], ["O", 0.4042, 0.771, 0.5983], ["Si", 0.4924, 0.3979, 0.2703], ["O", 0.8469, 0.4444, 0.9369], ["O", 0.4612, 0.2686, 0.2598], ["O", 0.3862, 0.9898, 0.912], ["Si", 0.3955, 0.852, 0.4943], ["O", 0.9254, 0.582, 0.0908], ["O", 0.5162, 0.6191, 0.061], ["Si", 0.9412, 0.435, 0.5022], ["O", 0.5669, 0.0917, 0.9953], ["O", 0.3941, 0.1975, 0.7722], ["O", 0.504, 0.0974, 0.4304], ["O", 0.0983, 0.9281, 0.414], ["O", 0.5731, 0.4315, 0.3737], ["O", 0.1005, 0.4894, 0.7675], ["O", 0.7545, 0.9349, 0.1017], ["Ti", 0.6208, 0.0015, 0.4323], ["O", 0.9122, 0.9037, 0.2658], ["O", 0.8488, 0.9413, 0.6497], ["O", 0.0664, 0.4413, 0.5547], ["Si", 0.597, 0.5116, 0.0664], ["Ti", 0.9392, 0.9068, 0.4132], ["Si", 0.7063, 0.6086, 0.6618], ["O", 0.3467, 0.4503, 0.0578], ["O", 0.0436, 0.3958, 0.0188], ["O", 0.2734, 0.3501, 0.8821], ["O", 0.9639, 0.302, 0.7778], ["O", 0.9603, 0.7916, 0.8376], ["O", 0.7465, 0.334, 0.7791], ["O", 0.6035, 0.6955, 0.668], ["O", 0.8724, 0.0905, 0.162], ["Ti", 0.6911, 0.7531, 0.3465]]}, "run_times": ["r²SCAN and HSE06 on the channel's crystal in our DFT code (4 atoms): 11 s on 16 vCPUs (Intel Xeon).", "melt, quench and vibrations of the glass with PET-MAD, 6 runs (111 atoms): 951 to 2,157 s each on 4 vCPUs (AMD EPYC, Intel Xeon).", "r²SCAN relaxation of the glass in our DFT code, 6 runs (111 atoms): 108 to 285 s each on 16 vCPUs (AMD EPYC).", "levels of the glass in our DFT code, once with HSE06 and twice with dielectric-dependent PBE0, 6 runs (111 atoms): 272 to 908 s each on 16 vCPUs (AMD EPYC, Intel Xeon).", "melt and quench of the insulator on the channel with PET-MAD, 10 runs (297 atoms): 1,196 to 1,668 s each on 16 vCPUs (AMD EPYC).", "r²SCAN relaxation of the stack in our DFT code, 10 runs (387 atoms): 305 to 554 s each on 16 vCPUs (AMD EPYC)."]}